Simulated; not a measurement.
{"formula": "Ag2Cr2O7", "space_group": "P-1", "property": "electric field gradients and quadrupole couplings", "method": {"name": "r²SCAN", "program": "dft", "known_error": "In our tests on 74 crystals, 83 quadrupole couplings of various elements lay typically 10% from the measured ones, and within 25% four times in five, though small ones can be far off."}, "notes": ["The gradients are for atoms at rest. Vzz is the tensor's principal value of largest size. A coupling is the size of eQVzz/h, for the isotope's tabulated quadrupole moment Q (Stone, IAEA, INDC(NDS)-0833, 2021). A site's number counts its element's sites in the structure's order.", "The remaining notes are on the crystal's structure and ground state.", "The gap in r²SCAN is typically 20 to 30% too narrow, by our tests."], "caution": "Some of these results are doubtful; see the notes after them.", "structure": {"cell": {"a": 6.529, "b": 6.843, "c": 7.091, "alpha": 91.83, "beta": 112.16, "gamma": 94.39}, "sites": [["Ag", "2i", 0.2327, 0.1306, 0.4544], ["Ag", "2i", 0.2549, 0.6505, 0.181], ["Cr", "2i", 0.2555, 0.1594, 0.9809], ["Cr", "2i", 0.3, 0.6559, 0.6852], ["O", "2i", 0.0463, 0.6394, 0.6637], ["O", "2i", 0.1278, 0.3508, -0.0031], ["O", "2i", 0.1666, 0.0674, 0.7485], ["O", "2i", 0.231, 0.0016, 0.1398], ["O", "2i", 0.343, 0.7955, 0.5174], ["O", "2i", 0.3882, 0.4424, 0.6659], ["O", "2i", 0.4609, 0.7566, 0.9358]], "relaxed_in": "r²SCAN", "starting_structure": "a measured one from the Crystallography Open Database"}, "values": {"sites": {"Ag1": {"Vzz_1e21_V_per_m2": -4.13, "asymmetry": 0.77}, "Ag2": {"Vzz_1e21_V_per_m2": 3.8, "asymmetry": 0.27}, "Cr1": {"Vzz_1e21_V_per_m2": 4.05, "asymmetry": 0.21, "isotope": "53Cr", "quadrupole_coupling_size_MHz": 14.7, "highest_NQR_line_MHz": 7.4}, "Cr2": {"Vzz_1e21_V_per_m2": 4.27, "asymmetry": 0.38, "isotope": "53Cr", "quadrupole_coupling_size_MHz": 15.5, "highest_NQR_line_MHz": 7.93}, "O1": {"Vzz_1e21_V_per_m2": -3.73, "asymmetry": 0.91, "Vzz_axis": "at 78° to its shortest bond (to Cr)", "isotope": "17O", "quadrupole_coupling_size_MHz": 2.31, "highest_NQR_line_MHz": 0.619}, "O2": {"Vzz_1e21_V_per_m2": -5.93, "asymmetry": 0.55, "Vzz_axis": "at 90° to its shortest bond (to Cr)", "isotope": "17O", "quadrupole_coupling_size_MHz": 3.67, "highest_NQR_line_MHz": 1.05}, "O3": {"Vzz_1e21_V_per_m2": -5.04, "asymmetry": 0.79, "Vzz_axis": "at 85° to its shortest bond (to Cr)", "isotope": "17O", "quadrupole_coupling_size_MHz": 3.12, "highest_NQR_line_MHz": 0.855}, "O4": {"Vzz_1e21_V_per_m2": 3.23, "asymmetry": 0.52, "Vzz_axis": "at 26° to its shortest bond (to Cr)", "isotope": "17O", "quadrupole_coupling_size_MHz": 2.0, "highest_NQR_line_MHz": 0.572}, "O5": {"Vzz_1e21_V_per_m2": -4.67, "asymmetry": 0.49, "Vzz_axis": "at 88° to its shortest bond (to Cr)", "isotope": "17O", "quadrupole_coupling_size_MHz": 2.89, "highest_NQR_line_MHz": 0.832}, "O6": {"Vzz_1e21_V_per_m2": -5.79, "asymmetry": 0.62, "Vzz_axis": "at 84° to its shortest bond (to Cr)", "isotope": "17O", "quadrupole_coupling_size_MHz": 3.58, "highest_NQR_line_MHz": 1.01}, "O7": {"Vzz_1e21_V_per_m2": 5.13, "asymmetry": 0.69, "Vzz_axis": "at 28° to its shortest bond (to Cr)", "isotope": "17O", "quadrupole_coupling_size_MHz": 3.18, "highest_NQR_line_MHz": 0.886}}}, "ground_state": {"method": "r²SCAN", "program": "dft", "energy_above_hull_meV_per_atom": 0, "magnetic_order": "none"}, "notes_on_the_results": {"notes": ["By Löwdin's projections, O2's p orbital along the axis of Vzz holds 1.67 electrons, and the two across it 1.53 each on average; O6's p orbital along the axis of Vzz holds 1.67 electrons, and the two across it 1.53 each on average; O7's p orbital along the axis of Vzz holds 1.53 electrons, and the two across it 1.66 each on average. These counts move charge from anions to cations, so they compare only between sites with like neighbours, and to about 0.03 electron. In our tests an imbalance of under 0.2 electron followed the gradient poorly.", "Where the asymmetry is near 1, Vzz's sign and axis say little."]}, "run_times": {"this_property": ["r²SCAN single point with electric field gradients (22 atoms, 150 k-points): 16 s on 16 vCPUs (AMD EPYC).", "r²SCAN single point (22 atoms, 150 k-points): 24 s on 16 vCPUs (AMD EPYC).", "Together these used 11 vCPU-minutes."]}}